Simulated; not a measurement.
{"formula": "Sr3Fe2O6", "space_group": "R-3c", "property": "relaxed structure and formation energy", "method": {"name": "r²SCAN+U (U = 2.5 eV on Fe)", "program": "dft", "known_error": "On oxides and halides with a U in our tests, it missed measured formation enthalpies by 0.03 eV per atom and volumes by 1% on average. Its competing phases and elements may have used any of our builds. Put on one zero, their energies agreed within 0.13 meV per atom in nine of ten, but about one magnetic run in fifty ended in another state."}, "notes": ["A learned potential took the relaxation's first steps, and DFT finished it. No distortion of lower symmetry was looked for, except any that an order of spins or orbitals brings, so the crystal may be unstable against one.", "The hull is built from a list of measured and predicted phases of these elements, in the same method. Most of those were relaxed by a learned potential and then loosely by DFT, which in a few left the potential's cell as it was.", "The energies of the metals with a U, and of O₂, F₂ and Cl₂, each have a shift that is fitted to measured formation enthalpies.", "A label such as Fe1 counts that element's sites, in the structure's order.", "The formation energy is relative to fcc Sr (ferromagnetic in r²SCAN, unlike the real metal; the moments lower that metal by about 8 meV per Sr atom), Fe's fitted energy and O₂'s fitted energy.", "Its gap is called direct or indirect in the zone of the magnetic cell, which is twice as large as the crystal's primitive cell and folds its bands.", "In our tests on oxides, the gap in r²SCAN with a U missed measured ones by 0.5 eV on average, and was about as often too wide as too narrow.", "r²SCAN+U can choose the wrong magnetic order, or give one to a crystal that really has none."], "values": {"formation_energy_eV_per_atom": -2.488, "energy_above_hull_meV_per_atom": 61, "band_gap_eV": 1.64, "gap_is_direct": true, "least_direct_gap_eV": 1.64, "density_g_per_cm3": 5.31, "volume_Å3_per_atom": 13.37, "magnetic_order": "antiferromagnetic", "kind_of_order_is_decided_in_this_method": true, "net_moment_μB_per_formula_unit": 0.0, "dimensions_of_bonding": 3, "is_polar": false, "nearest_neighbours_Å": {"Fe–O": 2.03, "Sr–O": 2.46}, "neighbours": {"Sr": "8 O (2 at 2.46, 4 at 2.67 and 2 at 2.72 Å)", "Fe1": "6 O at 2.11 Å [FeO₆ trigonal prism]", "Fe2": "6 O at 2.03 Å [FeO₆ octahedron, angles 84 to 96°]", "O": "2 Fe at 2.03 and 2.11 Å (82° apart) and 4 Sr (1 at 2.46, 2 at 2.67 and 1 at 2.72 Å)"}, "shortest_distances_of_other_pairs_Å": {"Fe–Fe": 2.71, "Sr–Fe": 3.21, "Sr–Sr": 3.57}, "lowest_mixture_of_other_formulas": [{"formula": "Sr2Fe2O5", "space_group": "Ima2", "share_of_atoms": 0.818, "formation_energy_eV_per_atom": -2.415}, {"formula": "SrO", "space_group": "Fm-3m", "share_of_atoms": 0.182, "formation_energy_eV_per_atom": -3.05, "structure_is_from": "the Materials Project"}], "energy_above_that_mixture_meV_per_atom": 42}, "measured": ["Measured on Sr3Fe2O6 (I4/mmm): formation enthalpy -684.6 kcal/mol (298 K).", "Measured on Sr3Fe2O6 (I4/mmm): formation enthalpy -2.699 eV/atom (298 K)."], "structure": {"cell": {"a": 9.694, "c": 10.841}, "sites": [["Sr", "18e", 0.3672, 0, 0.25], ["Fe", "6a", 0, 0, 0.25], ["Fe", "6b", 0, 0, 0], ["O", "36f", 0.0199, 0.17, 0.3807]], "relaxed_in": "r²SCAN+U (U = 2.5 eV on Fe)", "before_relaxation": {"source": "a guess, made by putting other elements into another crystal's structure, and relaxing or resizing it with learned potentials", "space_group": "R-3c", "cell": {"a": 9.562, "c": 10.61}, "sites": [["Sr", "18e", 0.3694, 0, 0.25], ["Fe", "6a", 0, 0, 0.25], ["Fe", "6b", 0, 0, 0], ["O", "36f", 0.0196, 0.1664, 0.3829]]}}, "notes_on_the_results": {"notes": ["Through its 8 O, Sr shares faces with 4 Sr and 2 Fe, edges with 4 Sr and 3 Fe, and corners with 4 Sr and 4 Fe. Through its 6 O, Fe1 shares faces with 2 Fe, edges with 9 Sr, and corners with 6 Sr. Through its 6 O, Fe2 shares faces with 6 Sr and 2 Fe, and corners with 6 Sr.", "The crystal lies 61 meV per atom above another structure of this formula, one from the Materials Project in space group I4/mmm. That structure has a formation energy of −2.550 eV per atom and 13.8 Å³ per atom, and is listed with 11 atoms in its primitive cell. On its own mesh of k-points, that structure's gap is 2.5 eV in r²SCAN+U (a full calculation may find another magnetic order, and a gap that differs by about 1 eV). The Materials Project or the COD lists a sample in that space group.", "The relaxed crystal is itself among the listed phases, one built by analogy with a form of Sr₃Co₂O₆.", "Occupations of the d shells' natural orbitals, out of 1 for each spin, with U = 2.5 eV on Fe: Fe1, majority 1.00 × 5 and minority 0.26 × 2, 0.13 × 2, 0.09; Fe2, majority 1.00 × 3, 0.99 × 2 and minority 0.29 × 2, 0.10, 0.09 × 2."]}, "run_times": {"relaxation_and_ground_state": ["The learned potential PET-OMat, first guess at the structure, which DFT may not use (22 atoms): 11 s on 4 vCPUs (AMD EPYC).", "r²SCAN+U single point, 8 runs (22 atoms, spin-polarised): from 20 s (54 k-points, light settings) to 37 s (54 k-points) on 4 vCPUs (AMD EPYC), summing to 3.3 min.", "r²SCAN+U single point, 6 runs (spin-polarised): from 12 s (22 atoms, 128 k-points) to 37 s (44 atoms, 64 k-points) on 16 vCPUs (AMD EPYC), summing to 2.3 min.", "r²SCAN+U relaxation (22 atoms, 54 k-points, spin-polarised, 6 steps): 15 s on 16 vCPUs (AMD EPYC).", "r²SCAN+U single point (22 atoms, 54 k-points, light settings): 17 s on 4 vCPUs (AMD EPYC).", "r²SCAN+U single point with band energies, 2 runs (44 atoms, 64 k-points, spin-polarised): 56 s (bands at 22 k-points) and 83 s (bands at 68 k-points) on 16 vCPUs (AMD EPYC).", "Together these used 93 vCPU-minutes."]}}